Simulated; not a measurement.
{"formula": "Ti5NbAl2", "space_group": "I4/mmm", "property": "magnetic moments under pressure", "method": {"name": "r²SCAN, from cells of slightly less and more volume with the shape and atoms relaxed, at 0 K", "program": "dft", "known_error": "In our tests of r²SCAN on three strongly magnetic metals, the net moment's fall with pressure was within 12% of the measured one in two of them, but three times too small in YFe₂, and in 29 crystals whose d ln m/d ln V was 1 or more, another meta-GGA found no magnetic order in half, and typically differed by a factor of two in the rest."}, "notes": ["The remaining notes are on the crystal's structure and ground state.", "r²SCAN can give a metal moments that are too large, or that the real one lacks, and can choose the wrong order."], "structure": {"cell": {"a": 4.639, "c": 12.582}, "sites": [["Ti", "2a", 0, 0, 0], ["Ti", "8g", 0, 0.5, 0.1235], ["Nb", "2b", 0, 0, 0.5], ["Al", "4e", 0, 0, 0.2508]], "relaxed_in": "r²SCAN", "starting_structure": "a calculated one from the Alexandria database"}, "values": {"log_moment_slope_with_log_volume": 1.48, "hydrostatic_bulk_modulus_GPa": 120}, "ground_state": {"method": "r²SCAN", "program": "dft", "energy_above_hull_meV_per_atom": 73, "magnetic_order": "antiferromagnetic"}, "notes_on_the_results": {"notes": ["With 2% less and more volume (steps of 0.02 in ln V), and the shape and atoms relaxed, in the same magnetic order, the pressure changes by +2.48 and −2.30 GPa, which is a bulk modulus of 120 GPa. Each 1% of volume changes a by 0.33% and c by 0.34%.", "The integral of the spin density's size, which is 0.42 μB per atom, changes by −2.87% when squeezed and by +3.05% when stretched, so d ln m/d ln V is 1.48."]}, "run_times": {"this_property": ["r²SCAN relaxation in a fixed cell, 5 runs (16 atoms, 324 k-points, spin-polarised): from 17 s (1 step) to 49 s (3 steps) on 16 vCPUs (Intel Xeon), summing to 2.3 min."]}}